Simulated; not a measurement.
{"fragment": "Cp", "formula": "C5H5", "abbreviations": {"Cp": "cyclopentadienyl, C5H5"}, "face": "Ni(111)", "about": "Part of a network of reactions for the thermal atomic layer deposition of Ni on itself. The slab was cut from the crystal at rev-vdW-DF2's lattice (a = 3.497 Å), and is 6.1 Å thick, with its lowest 50% of atoms held. It's a magnet in rev-vdW-DF2, with up to 0.7 μB on an atom, and the learned potentials that proposed its structures take no spin. In rev-vdW-DF2's tests of this slab with Cl, CO and an adatom, a finer k-mesh than the energies' moved an energy of adsorption by up to 0.01 eV (0.8%), a wider cell (where the site was the same) by 0.007 eV (0.4%), and more held layers by 0.01 eV (0.6%), where the percentages are of those energies' mean size. r²SCAN+rVV10 makes the clean slab a stronger magnet than rev-vdW-DF2 does (0.81 μB an atom against 0.65), and can stand apart on it: counted from CH₄ and H₂, it puts a C atom 0.48 eV higher, against at most 0.13 on the pure metals without spin.", "method": "Plane-wave PAW DFT. rev-vdW-DF2 made the structures and vibrations, from starts that learned potentials proposed, and r²SCAN+rVV10, optB88-vdW and RPBE are single points on those structures. optB88-vdW is close kin to rev-vdW-DF2, so their agreement shows little, and RPBE has no dispersion, so it binds large fragments too weakly. A star marks what is adsorbed. Each fragment is alone in its cell on a clean face, where a film that grows is crowded and rough. Energies are electronic, with no zero-point energy unless they say so. The slab is Ni64, with its lowest 32 atoms held, in a cell of 0.85 nm² by 22.5 Å, with a dipole correction. Its k-mesh is 2×2 shifted for structures and 3×3 shifted for energies, which are extrapolated from a Gaussian smearing of 0.2 eV. Each energy had a search for lower electronic states. rev-vdW-DF2's also tested for a magnet, and the other methods have spin only where it found one. Free molecules and solids were relaxed in rev-vdW-DF2 too, in cells and meshes of their own, and each method has one cutoff for them and the slab. Atoms count as bonded within 1.22 times the sum of their covalent radii plus 0.1 Å, and hollows of different stacking aren't told apart. Wavenumbers are with the slab held still, so by the reduced mass the stretch of a bond to one of its atoms is too low, by up to about half where that atom is much the lighter.", "search": "The learned potential PET-MAD relaxed 112 starts, which were made by docking it at random sites. It then tried 96 changes to the lowest. Another learned potential relaxed 144 more starts. DFT relaxed 2 of the proposed structures.", "known_errors": ["Against 9 binding energies of H, O and small molecules on Ru, Rh and Ir, derived from measurements, the mean absolute error was 0.33 eV (29% of the mean size) in rev-vdW-DF2, 0.49 (43%) in r²SCAN+rVV10, 0.33 (29%) in optB88-vdW and 0.29 (25%) in RPBE. In rev-vdW-DF2, all of them were too strong. RPBE's error is mostly that of NH₃ and two alkanes, which it binds too weakly or not at all. In rev-vdW-DF2, 7 differences between them of over 0.2 eV (0.61 on average) were 25% off, and 100% had the right sign. So rev-vdW-DF2 missed our pass mark (0.2 eV and 25%, with differences under 50% off and 85% right in sign). Trends between faces are barely tested. No measured case had a halogen, a precursor or a large ligand, or was on Mo or a compound.", "A random 75 early fragments were searched again, about three times as hard and from another seed. In rev-vdW-DF2 that found a state over 0.1 eV lower (3% of a mean formation energy) in 6 of them, by at most 0.8 eV. The larger ones among them had had about 50 to 65 starts on PET-MAD, where later ones have 112."], "first_starts_that_became_something_else_on_PET-MAD": {"cyclo[CCCHCHCH]* + 2 H*": 8}, "formation_energy_eV": {"reaction": "5 CH4(g) → (Cp)* + 7.5 H2(g)", "rev-vdW-DF2": 4.16, "r²SCAN+rVV10": 4.78, "optB88-vdW": 4.25, "RPBE": 6.11, "range": "1.95 eV, 40% of their mean size (0.62 eV without RPBE)", "signs": "agree"}, "in_rev-vdW-DF2": {"bonded": "C to 1 Ni (×5)", "bonds_to_the_slab_Å": {"C1–Ni(s)": [2.12], "C3–Ni(s)": [2.04], "C5–Ni(s)": [2.07], "C7–Ni(s)": [2.09], "C9–Ni(s)": [1.99]}, "own_bonds_Å": {"C1–C3": 1.44, "C3–C5": 1.47, "C5–C7": 1.44, "C1–C9": 1.46, "C7–C9": 1.47}, "bader_charge_e": -0.29, "bader_charges_e": {"C1": -0.12, "C3": -0.12, "C5": -0.12, "C7": -0.12, "C9": -0.11}, "work_function_eV": {"clean": 5.33, "with_it": 4.32}, "d_band_centre_of_the_bonded_atoms_when_clean_eV": -1.46, "moment_of_the_cell_μB": {"clean": 41.45, "with_it": 40.31}, "largest_move_of_a_slab_atom_Å": 0.15, "wavenumbers_cm-1": "70 81 98 279 295 355 567 576 728 749 749 758 763 854 859 924 939 983 1016 1023 1215 1262 1268 1326 1339 3053 3067 3075 3082 3091", "structure_Å": "C1 0.00 0.00 2.02; H2 -0.81 0.65 2.37; C3 1.40 0.37 2.05; H4 1.77 1.31 2.45; C5 2.18 -0.87 2.05; H6 3.20 -0.92 2.45; C7 1.27 -1.98 2.04; H8 1.51 -2.98 2.41; C9 -0.10 -1.46 2.02; H10 -0.93 -1.98 2.52; Ni(s) 0.76 0.57 0.12; Ni(s) 2.05 -1.65 0.14; Ni(s) -0.49 -1.64 0.08"}, "run_times": ["a search for a fragment's poses with the learned potential PET-MAD (74 atoms): 785 s on 16 vCPUs (Intel Xeon).", "relaxations with a learned potential, and not DFT (74 atoms): 21 s on one shared H100.", "rev-vdW-DF2 relaxation of a slab, 3 runs (64 to 74 atoms): 78 to 580 s each on 16 vCPUs (AMD EPYC, Intel Xeon).", "rev-vdW-DF2 single point on a slab, with a search for lower electronic states, 3 runs (64 to 74 atoms): 141 to 168 s each on 16 vCPUs (AMD EPYC, Intel Xeon).", "r²SCAN+rVV10 single point on a slab, with a search for lower electronic states, 2 runs (64 to 74 atoms): 550 to 1,245 s each on 16 vCPUs (Intel Xeon).", "optB88-vdW single point on a slab, with a search for lower electronic states, 2 runs (64 to 74 atoms): 158 to 232 s each on 16 vCPUs (AMD EPYC, Intel Xeon).", "RPBE single point on a slab, with a search for lower electronic states, 2 runs (64 to 74 atoms): 135 to 316 s each on 16 vCPUs (AMD EPYC, Intel Xeon).", "rev-vdW-DF2 force constants of an adsorbate by finite differences in the DFT code, 2 runs (74 atoms): 608 to 893 s each on 16 vCPUs (AMD EPYC, Intel Xeon)."]}